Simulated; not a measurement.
{"formula": "MgHfZn6", "space_group": "Amm2", "property": "relaxed structure and formation energy", "method": {"name": "r²SCAN", "program": "dft", "known_error": "On alloys and other crystals with few anions or none in our tests, it missed measured formation enthalpies by 0.05 eV per atom and volumes by 1.5% on average. Its competing phases and elements may have used any of our builds. Put on one zero, their energies agreed within 0.13 meV per atom in nine of ten, but about one magnetic run in fifty ended in another state."}, "notes": ["A learned potential took the relaxation's first steps, and DFT finished it. No distortion of lower symmetry was looked for, except any that an order of spins or orbitals brings, so the crystal may be unstable against one.", "The values with spin–orbit coupling rest on a further run, with no atom moved. All the others leave it out.", "The hull is built from a list of measured and predicted phases of these elements, in the same method. Most of those were relaxed by a learned potential and then loosely by DFT, which in a few left the potential's cell as it was.", "In our tests the cohesive energies of 22 transition metals missed by 0.4 eV per atom on average, and a compound carries its elements' errors in proportion.", "The states at the Fermi level are averaged over about 0.1 eV.", "A label such as Zn1 counts that element's sites, in the structure's order.", "The formation energy is relative to hcp Mg, hcp Hf and hcp Zn.", "Our list of phases has no other structure of this formula, so none was compared."], "values": {"formation_energy_eV_per_atom": -0.146, "energy_above_hull_meV_per_atom": 51, "cohesive_energy_eV_per_atom": 2.26, "band_gap_eV": 0.0, "states_at_fermi_level_per_eV_per_atom": 0.31, "unenhanced_sommerfeld_coefficient_mJ_per_K2_per_mol_of_atoms": 0.72, "density_g_per_cm3": 7.84, "volume_Å3_per_atom": 15.75, "magnetic_order": "none", "formation_energy_with_spin_orbit_eV_per_atom": -0.145, "band_gap_with_spin_orbit_eV": 0.0, "states_at_fermi_level_with_spin_orbit_per_eV_per_atom": 0.31, "dimensions_of_bonding": 3, "is_polar": true, "nearest_neighbours_Å": {"Zn–Zn": 2.61, "Hf–Zn": 2.77, "Mg–Zn": 2.8}, "neighbours": {"Mg": "12 Zn (10 at 2.80 to 2.88 and 2 at 3.24 Å) and 2 Hf at 3.17 Å", "Hf": "12 Zn at 2.77 to 3.24 Å and 2 Mg at 3.17 Å", "Zn1": "8 Zn (4 at 2.62, 2 at 2.79 and 2 at 2.89 Å), 2 Hf at 2.77 Å and 2 Mg at 3.24 Å [distorted anticuboctahedron]", "Zn2": "8 Zn (4 at 2.61, 2 at 2.83 and 2 at 2.85 Å), 2 Mg at 2.80 Å and 2 Hf at 3.24 Å [distorted anticuboctahedron]", "Zn3": "7 Zn at 2.61 to 2.89 Å, 2 Mg at 2.80 and 2.88 Å and 2 Hf at 2.85 Å", "Zn4": "7 Zn at 2.62 to 2.85 Å, 2 Hf at 2.79 and 2.89 Å and 2 Mg at 2.85 Å"}, "lowest_mixture_of_other_formulas": [{"formula": "MgHfZn4", "space_group": "P6/mmm", "share_of_atoms": 0.491, "formation_energy_eV_per_atom": -0.239, "structure_is_by_analogy": true}, {"formula": "Hf5Zn39", "space_group": "C2/m", "share_of_atoms": 0.379, "formation_energy_eV_per_atom": -0.155, "structure_is_by_analogy": true}, {"formula": "MgZn2", "space_group": "P6_3/mmc", "share_of_atoms": 0.129, "formation_energy_eV_per_atom": -0.165, "structure_is_from": "the Materials Project"}], "energy_above_that_mixture_meV_per_atom": 51}, "structure": {"cell": {"a": 4.242, "b": 6.406, "c": 9.273}, "sites": [["Mg", "2a", 0, 0, 0], ["Hf", "2b", 0.5, 0, 0.2536], ["Zn", "2a", 0, 0, 0.4465], ["Zn", "2b", 0.5, 0, 0.8028], ["Zn", "4d", 0, 0.2066, 0.7238], ["Zn", "4e", 0.5, 0.2061, 0.5309]], "relaxed_in": "r²SCAN", "before_relaxation": {"source": "a calculated one from the Alexandria database", "space_group": "Amm2", "cell": {"a": 4.309, "b": 6.463, "c": 9.383}, "sites": [["Mg", "2a", 0, 0, 0], ["Hf", "2b", 0.5, 0, 0.2527], ["Zn", "2a", 0, 0, 0.4442], ["Zn", "2b", 0.5, 0, 0.8022], ["Zn", "4d", 0, 0.2082, 0.7231], ["Zn", "4e", 0.5, 0.208, 0.5301]]}}, "notes_on_the_results": {"notes": ["No lower state came from starting with parallel or opposed spins."]}, "run_times": {"relaxation_and_ground_state": ["The learned potential PET-MAD, first guess at the structure, which DFT may not use (8 atoms): 12 s on 4 vCPUs (AMD EPYC).", "r²SCAN single point, 9 runs (8 atoms): from 12 s (240 k-points, light settings) to 25 s (240 k-points, spin-polarised, light settings) on 4 vCPUs (AMD EPYC), summing to 2.6 min.", "r²SCAN single point, 5 runs (16 atoms, spin-polarised, light settings): from 10 s (144 k-points) to 18 s (168 k-points) on 16 vCPUs (AMD EPYC), summing to 71 s.", "r²SCAN relaxation, 2 runs (8 atoms): 13 s (288 k-points, 6 steps) and 18 s (672 k-points, 4 steps) on 16 vCPUs (AMD EPYC).", "r²SCAN single point with band energies (8 atoms, 360 k-points, bands at 275 k-points): 17 s on 16 vCPUs (AMD EPYC).", "r²SCAN single point with density of states (8 atoms, 175 k-points, 1,400-point k-mesh for the density of states): 13 s on 16 vCPUs (AMD EPYC).", "r²SCAN+SOC single point with density of states (8 atoms, 175 k-points, 1,400-point k-mesh for the density of states): 34 s on 16 vCPUs (AMD EPYC).", "Together these used 56 vCPU-minutes."]}}